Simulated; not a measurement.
{"formula": "YSb3", "space_group": "Pmm2", "property": "electric field gradients and quadrupole couplings", "method": {"name": "r²SCAN+rVV10", "program": "dft", "known_error": "In our tests on 74 crystals, 83 quadrupole couplings of various elements lay typically 10% from the measured ones, and within 25% four times in five, though small ones can be far off."}, "notes": ["The gradients are for atoms at rest. Vzz is the tensor's principal value of largest size. A coupling is the size of eQVzz/h, for the isotope's tabulated quadrupole moment Q (Stone, IAEA, INDC(NDS)-0833, 2021). A site's number counts its element's sites in the structure's order.", "Spin–orbit coupling is left out, which can move the gradients at and beside Sb. In our tests it moved some heavy elements' by next to nothing, and Bi's in Bi₂Se₃ by over half."], "caution": "Some of these results are doubtful; see the notes after them.", "values": {"sites": {"Y": {"Vzz_1e21_V_per_m2": 1.4, "asymmetry": 0.68}, "Sb1": {"Vzz_1e21_V_per_m2": -44.6, "asymmetry": 0.2, "Vzz_axis": "along b (towards a neighbouring Y)", "isotope": "121Sb", "quadrupole_coupling_size_MHz": 585, "highest_NQR_line_MHz": 174}, "Sb2": {"Vzz_1e21_V_per_m2": 37.3, "asymmetry": 0.16, "Vzz_axis": "along b", "isotope": "121Sb", "quadrupole_coupling_size_MHz": 490, "highest_NQR_line_MHz": 146}, "Sb3": {"Vzz_1e21_V_per_m2": 11.2, "asymmetry": 0.75, "Vzz_axis": "along b", "isotope": "121Sb", "quadrupole_coupling_size_MHz": 148, "highest_NQR_line_MHz": 40.6}}}, "structure": {"cell": {"a": 4.352, "b": 6.187, "c": 4.472}, "sites": [["Y", "1a", 0, 0, 0], ["Sb", "1b", 0, 0.5, 0.0944], ["Sb", "1c", 0.5, 0, 0.5094], ["Sb", "1d", 0.5, 0.5, 0.6637]], "relaxed_in": "r²SCAN+rVV10", "starting_structure": "a calculated one from the Alexandria database"}, "ground_state": {"method": "r²SCAN+rVV10", "program": "dft", "energy_above_hull_meV_per_atom": 99, "magnetic_order": "none"}, "notes_on_the_results": {"notes": ["By Löwdin's projections, Sb1's p orbital along the axis of Vzz holds 1.48 electrons, and the two across it 1.01 each on average; Sb2's p orbital along the axis of Vzz holds 1.02 electrons, and the two across it 1.40 each on average; Sb3's p orbital along the axis of Vzz holds 0.97 electrons, and the two across it 1.03 each on average. These counts move charge from anions to cations, so they compare only between sites with like neighbours, and to about 0.03 electron. In our tests such counts followed large changes of a gradient, but not always those of about 10%.", "At Y, a coarser mesh of k-points may change the gradient by up to a quarter, or by 0.04 × 10²¹ V/m² where it is small."]}, "run_times": {"this_property": ["r²SCAN+rVV10 single point with electric field gradients, 2 runs (4 atoms): 13 s (3,276 k-points) and 34 s (8,398 k-points) on 16 vCPUs (AMD EPYC).", "r²SCAN+rVV10 single point (4 atoms, 1,760 k-points): 13 s on 16 vCPUs (AMD EPYC).", "Together these used 16 vCPU-minutes."]}}